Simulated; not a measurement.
{"formula": "CoPd5Se12", "space_group": "C2/m", "property": "Bader charges", "method": {"name": "r²SCAN+rVV10, with Bader's analysis of the density", "program": "our DFT code", "known_error": "In our tests on over 100 crystals, our DFT code's and VASP's mean charges of an element differed by 0.01 e in the median, and by about 0.3 e at most, in perchlorates, where our DFT code's match a calculation with all the electrons."}, "notes": ["Sites are numbered by element in the order of the structure's list, and are given only where an element's atoms differ by 0.05 e or more.", "A Bader charge is not an oxidation state: in a salt it's usually smaller, and in an alloy it also counts how the atoms share the space.", "Our own script averages the atoms' charges, and gives any maximum of the density on a bond between two like atoms of a non-metal or metalloid to those atoms.", "Electrons between the atoms, as in an electride, count as an atom's unless the density has a maximum there."], "values": {"mean_charges_e": {"Co": 0.57, "Pd": 0.29, "Se": -0.17}, "charges_of_unlike_sites_e": {"Se1": -0.14, "Se2": -0.2, "Se3": -0.2, "Se4": -0.14}, "mean_basin_volumes_Å3": {"Co": 10.3, "Pd": 15.5, "Se": 23.4}}, "structure": {"cell": {"a": 6.374, "b": 11.039, "c": 10.686, "beta": 101.41}, "sites": [["Co", "2a", 0, 0, 0], ["Pd", "2d", 0, 0.5, 0.5], ["Pd", "4g", 0, 0.3334, 0], ["Pd", "4h", 0, 0.1663, 0.5], ["Se", "4i", 0.209, 0, 0.6276], ["Se", "4i", 0.3571, 0, 0.1192], ["Se", "8j", 0.1193, 0.1587, 0.8808], ["Se", "8j", 0.2087, 0.3333, 0.6267]], "relaxed_in": "r²SCAN+rVV10", "starting_structure": "a calculated one from the Alexandria database"}, "ground_state": {"method": "r²SCAN+rVV10", "program": "our DFT code", "energy_above_hull_meV_per_atom": 21, "magnetic_order": "none"}, "run_times": {"this_property": ["Our DFT code, r²SCAN+rVV10 single point with Bader charges (18 atoms, 288 k-points): 55 s on 16 vCPUs (Intel Xeon)."]}}